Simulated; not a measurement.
{"step": "Ru(EtCp)(dmpd)* → Ru(CH3C(CH2)CC(CH2)CH3)(EtCp)* + H*", "abbreviations": {"dmpd": "2,4-dimethylpentadienyl, C7H11", "EtCp": "ethylcyclopentadienyl, C7H9"}, "face": "Ru(10-11)", "about": "Part of a network of reactions for the thermal atomic layer deposition of Ru on itself. The slab was cut from the crystal at rev-vdW-DF2's lattice (a = 2.711, c = 4.276 Å), and is 6.5 Å thick, with its lowest 50% of atoms held. In rev-vdW-DF2 its surface energy is 10% above that of the lowest face that was tried, (0001). In rev-vdW-DF2's tests of this slab with Cl, CO and an adatom, a finer k-mesh than the energies' moved an energy of adsorption by up to 0.02 eV (1.0%), a wider cell (where the site was the same) by 0.008 eV (0.4%), and more held layers by 0.09 eV (4.8%), where the percentages are of those energies' mean size.", "method": "Plane-wave PAW DFT in our DFT code. rev-vdW-DF2 made the structures and vibrations, from starts that learned potentials proposed, and r²SCAN+rVV10, optB88-vdW and RPBE are single points on those structures. optB88-vdW is close kin to rev-vdW-DF2, so their agreement shows little, and RPBE has no dispersion, so it binds large fragments too weakly. A star marks what is adsorbed. Each fragment is alone in its cell on a clean face, where a film that grows is crowded and rough. Energies are electronic, with no zero-point energy unless they say so. The slab is Ru96, with its lowest 48 atoms held, in a cell of 1.59 nm² by 25 Å, with a dipole correction. Its k-mesh is 2×2 shifted for structures and 2×2 shifted for energies, which are extrapolated from a Gaussian smearing of 0.2 eV. Each energy had a search for lower electronic states. rev-vdW-DF2's also tested for a magnet, and the other methods have spin only where it found one. Wavenumbers are with the slab held still, so by the reduced mass the stretch of a bond to one of its atoms is too low, by up to about half where that atom is much the lighter. Reactants and products are each at their lowest found, and apart, from runs that aren't among those timed here. For a metal complex that any cycle doses, a whole silane, H2, O2, O3 and N2O, that is only among the forms in which it lands from the gas. Free molecules and solids were relaxed in rev-vdW-DF2 too, in cells and meshes of their own, and each method has one cutoff for them and the slab. Atoms count as bonded within 1.22 times the sum of their covalent radii plus 0.1 Å, and hollows of different stacking aren't told apart.", "search": "The learned potential PET-MAD began 18 scans and 40 guesses with the bonds half made, and refined the lowest, which it also tried at 24 other places. Another learned potential climbed from 32 copies of the lowest tops. DFT tried 3 of the lowest paths, and a lower one may exist. Moves between sites and conformers are taken to be faster than the step. One calculator jumped between all these structures, which is the likely cause of any warning on its trajectory's energy.", "known_errors": ["Against 15 barriers of small molecules on Ru, Rh, Ir and NiAl, derived from measurements (three are those of functionals that match molecular beams, one of them RPBE), the mean absolute error was 0.41 eV (46% of the mean size) in rev-vdW-DF2, 0.50 (55%) in r²SCAN+rVV10, 0.35 (39%) in optB88-vdW and 0.16 (18%) in RPBE. On average rev-vdW-DF2 put the 7 from the gas 0.56 eV (77%) too low, the 5 splittings on the surface 0.29 eV (31%) too low and the 3 recombinations 0.28 eV (22%) too high. In rev-vdW-DF2, 29 differences between them of over 0.2 eV (0.87 on average) were 58% off, and 86% had the right sign. So rev-vdW-DF2 missed our pass mark (0.2 eV and 25%, with differences under 50% off and 85% right in sign). RPBE met it. Trends between faces are barely tested. No measured case had a halogen, a precursor or a large ligand, or was on Mo or a silicide.", "In all 26 whole reactions that were checked against tabulated enthalpies (of metal halides, carbonyls and RuO₄), all four methods put the way from the gaseous precursor to the film too far uphill, by a mean 1.6 to 1.9 eV a molecule (47% to 57% of the mean size). Their spread doesn't show this error, and how it's shared among the steps is unknown.", "A random 162 steps were searched again on PET-MAD alone, about three times as hard and from another seed. In rev-vdW-DF2 its top was over 0.1 eV lower (about 14% of a typical barrier) in 24, and that much higher in 11. Only 10 of the lower ones were converged saddles that lead to the products, and those were at most 0.5 eV lower.", "As a test of the program alone, VASP made r²SCAN+rVV10 single points on the same structures for 1099 steps of smaller fragments without spin. Its barriers differed from our DFT code's by a mean 0.004 eV (0.6% of their mean size), and by at most 0.03."], "outcome": "The top is a saddle that was converged on DFT's forces, with a negative curvature along its mode. DFT relaxations from its two sides gave the structures before and after it. Those could stop at 0.05 eV/Å, so either may be a shelf and no true minimum.", "top_above_the_reactants_eV": {"rev-vdW-DF2": 0.87, "r²SCAN+rVV10": 0.92, "optB88-vdW": 0.96, "RPBE": 0.74, "range": "0.22 eV, 25% of their mean size (0.09 eV without RPBE)"}, "top_above_the_free_molecule_eV": {"rev-vdW-DF2": -0.93, "r²SCAN+rVV10": -1.37, "optB88-vdW": -0.79, "RPBE": 1.49, "range": "2.86 eV, 250% of their mean size (0.58 eV without RPBE)", "signs": "differ, but only by RPBE's"}, "reaction_energy_eV": {"rev-vdW-DF2": -3.09, "r²SCAN+rVV10": -3.3, "optB88-vdW": -2.87, "RPBE": -2.33, "range": "0.97 eV, 33% of their mean size (0.43 eV without RPBE)", "signs": "agree"}, "rates": {"about": "By transition-state theory, at kT/h over the highest in free energy of the top and the two sides, with no tunnelling, diffusion or count of equivalent paths. Where two fragments meet, a constant is per site, and is to be multiplied by both coverages. The adsorbate's atoms vibrate harmonically on a rigid slab, with imaginary modes and those under 50 cm⁻¹ raised to that, which understates the entropy of what is loosely bound.", "°C": [200, 300, 400], "forward": {"rev-vdW-DF2_zero_point_change_to_the_top_eV": -0.21, "rev-vdW-DF2_prefactor_over_the_top_at_300_°C_per_s": "4.9e+13", "log10_rate_constant_per_s": {"rev-vdW-DF2": [6.5, 7.9, 8.9], "r²SCAN+rVV10": [6.0, 7.5, 8.5], "optB88-vdW": [5.6, 7.1, 8.2], "RPBE": [7.9, 9.0, 9.8], "range": [2.3, 1.9, 1.6], "range_without_RPBE": [0.9, 0.8, 0.7]}}, "backward": {"rev-vdW-DF2_zero_point_change_to_the_top_eV": 0.01, "rev-vdW-DF2_prefactor_over_the_top_at_300_°C_per_s": "1.4e+14", "log10_rate_constant_per_s": {"rev-vdW-DF2": [-28.2, -20.7, -15.5], "r²SCAN+rVV10": [-30.9, -23.0, -17.4], "optB88-vdW": [-26.8, -19.6, -14.5], "RPBE": [-18.8, -13.0, -8.9], "range": [12.1, 10.0, 8.5], "range_without_RPBE": [4.1, 3.4, 2.9]}}, "from_the_gas": {"about": "Of an ideal gas that is trapped at every collision, and then either leaves or takes this step, on 15 sites a nm².", "collisions_per_site_and_s_at_10_Pa": [4700.0, 4300.0, 4000.0], "log10_chance_per_collision": {"rev-vdW-DF2": [0.0, 0.0, 0.0], "r²SCAN+rVV10": [0.0, 0.0, 0.0], "optB88-vdW": [0.0, 0.0, 0.0], "RPBE": [-17.6, -15.2, -13.4], "range": [17.6, 15.2, 13.4], "range_without_RPBE": [0.0, 0.0, 0.0]}}}, "in_rev-vdW-DF2": {"apart": {"Ru(EtCp)(dmpd)*": "C to 1 Ru (×5)", "Ru(CH3C(CH2)CC(CH2)CH3)(EtCp)*": "Ru to 4 Ru; C to 2 Ru; C to 1 Ru (×3); C to 3 Ru; H to 1 Ru", "H*": "H to 3 Ru"}, "along_the_path": {"before": {"eV_against_the_top_on_the_structures_mesh": -0.81, "parting_C10–H11_Å": 1.1, "bonded": "C to 2 Ru (×2); C to 1 Ru (×2)"}, "top": {"eV_against_the_top_on_the_structures_mesh": 0.0, "parting_C10–H11_Å": 1.6, "bonded": "C to 1 Ru (×4); C to 3 Ru; H to 1 Ru"}, "after": {"eV_against_the_top_on_the_structures_mesh": -0.57, "parting_C10–H11_Å": 2.5, "bonded": "C to 1 Ru (×4); C to 3 Ru; H to 2 Ru"}}, "at_the_top": {"bonds_to_the_slab_Å": {"C2–Ru(s)": [2.43], "C5–Ru(s)": [2.22], "C10–Ru(s)": [2.07, 2.33, 2.36], "H11–Ru(s)": [1.72], "C12–Ru(s)": [2.21], "C13–Ru(s)": [2.43]}, "own_bonds_Å": {"Ru1–C2": 2.17, "Ru1–C5": 2.29, "C2–C5": 1.46, "C5–C6": 1.51, "C5–C10": 1.51, "Ru1–C12": 2.28, "C10–C12": 1.5, "Ru1–C13": 2.14, "C12–C13": 1.46, "C12–C16": 1.51, "C20–C24": 1.53, "Ru1–C27": 2.15, "C24–C27": 1.5, "Ru1–C28": 2.15, "C27–C28": 1.45, "Ru1–C30": 2.2, "C28–C30": 1.44, "Ru1–C32": 2.23, "C30–C32": 1.43, "Ru1–C34": 2.18, "C27–C34": 1.45, "C32–C34": 1.43}, "bader_charge_e": -0.29, "bader_charges_e": {"Ru1": 0.68, "C2": -0.23, "C5": -0.17, "C6": 0.03, "C10": -0.26, "C12": -0.17, "C13": -0.23, "C16": 0.02, "C20": 0.03, "C24": 0.08, "C27": -0.07, "C28": -0.11, "C30": -0.09, "C32": -0.09, "C34": -0.1}, "work_function_eV": {"clean": 5.2, "with_it": 3.81}, "d_band_centre_of_the_bonded_atoms_when_clean_eV": -1.38, "largest_move_of_a_slab_atom_Å": 0.16, "wavenumbers_cm-1": "1010i 25 33 41 60 74 87 92 97 115 136 146 163 187 213 232 236 239 266 304 322 329 340 352 378 387 392 411 430 443 497 527 566 579 597 619 629 709 765 774 786 796 805 810 846 857 864 877 881 884 915 944 951 962 983 985 1007 1029 1037 1042 1052 1173 1179 1188 1212 1215 1216 1246 1295 1335 1339 1341 1350 1356 1363 1364 1366 1379 1386 1415 1419 1423 1438 1445 1452 1657 2692 2698 2699 2778 2906 2939 2941 2945 2958 3008 3013 3013 3017 3057 3069 3118 3126 3134 3144", "structure_Å": "Ru1 0.00 0.00 3.87; C2 1.42 0.82 2.45; H3 2.28 1.37 2.83; H4 1.67 -0.12 1.90; C5 0.18 1.55 2.21; C6 0.01 2.97 2.70; H7 -0.73 3.03 3.52; H8 -0.37 3.66 1.91; H9 0.97 3.38 3.05; C10 -0.98 0.84 1.57; H11 -2.19 1.87 1.44; C12 -1.50 -0.42 2.21; C13 -0.55 -1.51 2.46; H14 -0.96 -2.46 2.82; H15 0.39 -1.61 1.86; C16 -2.93 -0.51 2.69; H17 -3.67 -0.21 1.90; H18 -3.19 -1.54 2.99; H19 -3.12 0.18 3.53; C20 2.75 -2.35 4.48; H21 2.46 -2.10 3.45; H22 3.47 -1.59 4.82; H23 3.28 -3.32 4.45; C24 1.53 -2.43 5.40; H25 1.85 -2.74 6.41; H26 0.85 -3.22 5.04; C27 0.76 -1.15 5.52; C28 -0.68 -1.03 5.64; H29 -1.38 -1.86 5.62; C30 -1.01 0.36 5.79; H31 -2.01 0.78 5.91; C32 0.22 1.11 5.80; H33 0.31 2.19 5.88; C34 1.29 0.19 5.62; H35 2.34 0.45 5.55; Ru(s) 0.85 1.21 0.12; Ru(s) -1.79 1.54 -0.20; Ru(s) -0.99 -0.99 0.13"}}, "notes": ["Ru(EtCp)(dmpd)* is taken as it lands from the gas, with no full bond from its Ru to the slab. A form with one may be much lower, and may be the one in which it lands on another face.", "Whatever has over nine atoms other than H is in a wider cell than the rest. Each energy is taken against its own cell's clean slab.", "In RPBE the reactant lies above the free molecule at this structure, so that method's rates here mean little."], "run_times": ["a search for a fragment's poses with the learned potential PET-MAD (131 atoms): 1,392 s on 16 vCPUs (AMD EPYC).", "a search for a step's saddles with the learned potential PET-MAD (131 atoms): 2,474 s on 16 vCPUs (AMD EPYC).", "rev-vdW-DF2 search for a saddle and its ends in our DFT code, with the learned potential PET-MAD choosing the steps, 2 runs (131 atoms): 1,755 to 3,975 s each on 16 vCPUs (AMD EPYC, Intel Xeon).", "rev-vdW-DF2 relaxation of a slab in our DFT code (96 atoms): 107 s on 16 vCPUs (Intel Xeon).", "rev-vdW-DF2 single point on a slab in our DFT code, with a search for lower electronic states, 3 runs (96 to 131 atoms): 45 to 562 s each on 16 vCPUs (AMD EPYC, Intel Xeon).", "r²SCAN+rVV10 single point on a slab in our DFT code, with a search for lower electronic states, 2 runs (96 to 131 atoms): 335 to 422 s each on 16 vCPUs (AMD EPYC, Intel Xeon).", "optB88-vdW single point on a slab in our DFT code, with a search for lower electronic states, 2 runs (96 to 131 atoms): 58 to 90 s each on 16 vCPUs (AMD EPYC, Intel Xeon).", "RPBE single point on a slab in our DFT code, with a search for lower electronic states, 2 runs (96 to 131 atoms): 39 to 49 s each on 16 vCPUs (AMD EPYC).", "searches for saddles and their ends with a learned potential, and not DFT (131 atoms): 36 s on one shared H100.", "rev-vdW-DF2 force constants of an adsorbate by finite differences in our DFT code, 6 runs (131 atoms): 1,614 to 3,650 s each on 16 vCPUs (AMD EPYC, Intel Xeon)."]}